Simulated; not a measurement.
{"formula": "Ni2Zn", "space_group": "C2/m", "property": "magnetocrystalline anisotropy and orbital moments", "method": {"name": "r²SCAN with spin–orbit coupling, in the projected form, by second variation, summed by tetrahedra, without the spins' canting", "program": "dft", "known_error": "On 20 ferromagnetic metals in our tests, given their measured structures and orders, it had the measured easy direction for 16 and the anisotropy constant within a factor of two for 10, but another order can reverse its sign. r²SCAN has no unique form for spins that can tilt. On 60 random magnets with small cells, in the DFT code but with smearing, older PAW data and coarser k-meshes, the spin–orbit part in its multicollinear form, which we trust less, differed from the projected form's by a median of 21%, and had the other sign for 6."}, "notes": ["The anisotropy field is 2K/M, the magnetic hardness is √(K/μ₀M²), and the bound on the energy product is for a coercivity as large as that field.", "The anisotropy is for 0 K, and includes the dipolar energy. We haven't tested the orbital moments against measurements.", "An element's sites are numbered as they come in the structure."], "caution": "The crystal's structure or ground state is in some doubt; see the notes after the results.", "values": {"anisotropy_constant_MJ_per_m3": 0.1, "anisotropy_energy_meV_per_magnetic_atom": 0.021, "easy_axis": "[1 0 0.88]", "hard_axis": "c", "direction_is_clear_of_the_k_point_error": true, "anisotropy_field_T": 1.2, "magnetic_hardness_parameter": 1.69, "bound_on_the_energy_product_kJ_per_m3": 9, "spin_magnetisation_T": 0.21, "orbital_moments_μB": {"spins along [1 0 0.88]": {"Ni1": 0.012, "Ni2": 0.042}, "spins along b": {"Ni1": 0.012, "Ni2": 0.034}}}, "structure": {"cell": {"a": 12.796, "b": 2.564, "c": 4.268, "beta": 106.55}, "sites": [["Ni", "4i", 0.0844, 0, 0.2615], ["Ni", "4i", 0.2504, 0, 0.7433], ["Zn", "4i", 0.4145, 0, 0.2348]], "relaxed_in": "r²SCAN", "starting_structure": "a calculated one from the Alexandria database"}, "ground_state": {"method": "r²SCAN", "program": "dft", "energy_above_hull_meV_per_atom": 38, "magnetic_order": "ferromagnetic"}, "notes_on_the_results": {"notes": ["Spin–orbit coupling is added to the collinear state by second variation. In r²SCAN the spin moments within atomic spheres are Ni1 0.19, Ni2 0.51 μB.", "The easiest direction is [1 0 0.88]. Spins along b cost 0.0210 meV per magnetic atom more, and along c, the hardest, 0.0291. The barrier between the first two is K = 0.100 MJ/m³, to within about 0.028 from the k-points and how they are summed.", "In meV per magnetic atom, the energy along b less that along [1 0 0.88] is made of +0.0218 from spin–orbit coupling in second variation with smearing, +0.0020 from removing the smearing and −0.0029 from the dipolar fields between the atoms (without a sample's shape). Half the change in each element's spin–orbit energy is Ni +0.0145, Zn +0.0043. That splits what two elements cause together equally between them, and would add up to the first part if second order were exact.", "Orbital moments are means over a site's atoms, projected on orthogonalised (Löwdin) atomic orbitals, in second variation, and positive where parallel to the atom's spin.", "The dipolar part is summed over the spin density of the run without spin–orbit coupling. It leaves out each atom's field on itself, taking an atom to be all the points that lie nearest to it. With touching spheres as the atoms, it would be −0.0027 meV per magnetic atom, in place of −0.0029.", "In its projected form, r²SCAN sees the spin density only along the direction that is being tested, so a tilt of the spins away from that direction has no exchange field. Symmetry lets the spins cant when they lie along some of these directions. The projected form leaves out the energy of that canting, which can exceed the whole anisotropy, and reverse its sign.", "The finest k-mesh has 5,400 points. The directions' energies are summed on it by tetrahedra, which have no smearing but converge more slowly with the k-mesh. The density, the spin and orbital moments and the elements' shares have a Gaussian smearing of 0.1 eV. The PAW data and the cutoff, of 528 eV, are the defaults of the DFT code.", "The remaining notes are on the crystal's structure and ground state.", "Another structure of this formula, one built by analogy with a form of Pd₂Zn, in space group Pnma, lies 9 meV per atom below the crystal.", "DFT often gives a metal weak moments that the real one lacks, so this one's may not be real."]}, "run_times": {"this_property": ["r²SCAN single point (6 atoms, 675 k-points, spin-polarised): 53 s on 4 vCPUs (Intel Xeon).", "NumPy and SciPy, dipolar sum over the spin density: 5 s on 4 vCPUs (Intel Xeon).", "r²SCAN single point with force-theorem magnetic anisotropy, continued from the converged state (6 atoms, 675 k-points, 5,400-point k-mesh for the non-self-consistent bands, spin-polarised): 14 min on 4 vCPUs (Intel Xeon).", "Together these used 59 vCPU-minutes."]}}